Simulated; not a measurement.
{"material": "GaN with Li on 12.5% of the cation sites and Hf on 25% of the cation sites, stress-free", "series": ["GaN with 6 Li on cation sites and 12 X on cation sites, in a cell of 48 formula units, stress-free: the element X changes", "GaN with n Li on cation sites and 2n Hf on cation sites, in a cell of 48 formula units, stress-free: the number n changes"], "method": "Plane-wave PAW DFT in our DFT code, with static nuclei, in a neutral periodic cell of 48 formula units, Ga30Hf12Li6N48. Structures were searched with the learned potential PET-MAD, which also proposed the steps, and relaxed on r²SCAN+rVV10's forces at the k-point (¼, ¼, ¼). Values in r²SCAN, PBEsol and LDA are each relaxed again in that functional, on its own lattice, and HSE06's are single points on the r²SCAN+rVV10 structures. Energies, gaps and charges are taken on four k-points that include Γ, after a search for lower electronic states, which also tries spin in the main method, and in the others if the gap is narrow. A gap is between the last filled and the first empty level there, a defect's included. The smooth cutoff is centred at 570 eV, or 510 eV in HSE06. The cell's size and c/a are free, and it keeps its hexagonal shape. The cations are in one fixed quasi-random arrangement. Coordinations are Hoppe's effective ones, with their weighted bond lengths. The dopants' and vacancies' sites aren't searched again in the reversed state, so it can differ in energy. Uniform reversal is a climbing elastic band on which the columns of atoms along c are held in step. The atoms are otherwise free. A barrier is its top over the starting state. That top wasn't tested for a second unstable direction, so a lower way may lie beside it. The polarisation is half the charge that a reversal moves along c, by Berry phases. Those phases, and the images' and the reversed state's energies, are at (¼, ¼, ¼). The steepest slope is the field along c at which the band's own path would run downhill throughout. Nothing is relaxed in a field, so it only estimates the intrinsic coercive field. Real films switch by nuclei and moving walls, at lower fields. The free path holds no atoms, and its barrier depends on the cell's size. It was searched with PET-MAD, on which its way between the saddles rests. The other methods have only the saddle that is highest in the main one.", "known_errors": ["The checks against measurements give mean differences, for r²SCAN+rVV10 unless another method is named. Our marks were set beforehand. A value's is in brackets, and changes between compositions or stresses have to be within 50% of their size, with 80% going the right way.", "The polarisation, against the remanent one of AlScN, AlBN, AlYN, AlGdN, GaScN and ZnMgO films: 7% off on 15 values (mark 10%); the changes are 37% off; 6 of 6 go the right way. This met our marks.", "The steepest slope of a uniform reversal's energy against its polarisation, in stress-free cells, against alloy films' coercive fields: 4.0 times as large on 9 values (mark 50%). This missed our marks. In clamped AlScN it's 6 times. Films switch by nuclei and moving walls.", "That slope's relative changes, against those of coercive fields: the changes are 39% off; 12 of 14 go the right way. This met our marks.", "Barriers have no measured values. Other dopants weren't checked, nor the effects of vacancies.", "VASP's r²SCAN+rVV10 differs by 1% on 6 barriers (of 228 meV per formula unit on average).", "In undoped crystals, on 24 barriers (of 409 meV per formula unit on average), the differences from the RPA are 3% for r²SCAN+rVV10, 4% for r²SCAN, 8% for PBEsol, 4% for LDA and 2% for HSE06.", "The free path is searched twice, the second time harder, and the lower sound one is kept. ", "Our DFT code warns that the Berry phases' mesh is coarse, but 2×2×4 k-points changed 7 polarisations by 0.2% at most.", "Another quasi-random arrangement of the dopants changed 12 uniform barriers by 4% on average, and 19 meV per formula unit at most."], "starting_state": {"r²SCAN+rVV10": {"a_A": 3.315, "c_A": 5.113, "c_over_a": 1.542, "mean_u": 0.3928, "least_and_most_buckling_of_a_column_A": [0.34, 0.64], "volume_per_cation_site_A3": 24.33, "by_element": {"Ga": {"coordination": 3.9, "bond_A": 1.956, "bader_charge_e": 1.65}, "Li": {"coordination": 3.8, "bond_A": 2.082, "bader_charge_e": 0.88}, "Hf": {"coordination": 4.0, "bond_A": 2.044, "bader_charge_e": 2.33}, "N": {"coordination": 3.9, "bond_A": 1.989, "bader_charge_e": -1.72}}}, "gap_eV": {"r²SCAN+rVV10": 1.99, "HSE06": 2.77}}, "uniform_reversal": {"by the layered hexagonal structure": {"motion": "Each buckled layer flattens, and buckles the other way.", "barrier_meV_per_formula_unit": {"r²SCAN+rVV10": 145.9, "r²SCAN": 155.0, "PBEsol": 132.1, "LDA": 134.4, "HSE06": 148.1}, "polarisation_uC_per_cm2": {"r²SCAN+rVV10": 110.7, "r²SCAN": 111.5, "PBEsol": 110.4, "LDA": 111.6}, "steepest_slope_as_a_field_there_and_back_MV_per_cm": {"r²SCAN+rVV10": [13.5, 14.6], "r²SCAN": [13.9, 15.2], "PBEsol": [12.2, 13.1], "LDA": [12.8, 13.5]}, "reversed_state's_energy_meV_per_formula_unit": {"r²SCAN+rVV10": -2.5, "r²SCAN": -3.6, "PBEsol": -2.6, "LDA": -1.2}, "r²SCAN+rVV10": {"anions'_mean_travel_against_the_cations_A": 1.113, "effective_charge_of_an_anion_over_that_travel_e": -3.02, "images": {"charge_switched_uC_per_cm2": [0.0, 7.7, 18.2, 33.4, 55.2, 82.6, 111.3, 148.2, 175.5, 193.3, 205.7, 214.9, 221.5], "energy_meV_per_formula_unit": [0.0, 5.4, 22.9, 53.8, 94.3, 131.4, 145.7, 123.1, 81.7, 44.5, 17.5, 2.3, -2.5], "largest_force_left_eV_per_A": 0.08}}, "top": {"r²SCAN+rVV10": {"a_A": 3.446, "c_A": 4.573, "c_over_a": 1.327, "mean_u": 0.5014, "least_and_most_buckling_of_a_column_A": [-0.04, 0.04], "volume_per_cation_site_A3": 23.52, "by_element": {"Ga": {"coordination": 3.9, "bond_A": 1.984, "bader_charge_e": 1.68}, "Li": {"coordination": 4.3, "bond_A": 2.138, "bader_charge_e": 0.88}, "Hf": {"coordination": 4.5, "bond_A": 2.086, "bader_charge_e": 2.36}, "N": {"coordination": 4.0, "bond_A": 2.025, "bader_charge_e": -1.75}}}, "gap_eV": {"r²SCAN+rVV10": 1.81, "HSE06": 2.56}}}}, "lowest_free_path_found": {"search": "PET-MAD relaxed 10 paths, towards 1 reversed state. The one that was kept, by its r²SCAN+rVV10 top, began as the route by the layered hexagonal structure, taken by single columns. It has 17 high summits in PET-MAD, of which r²SCAN+rVV10 refined 2.", "barrier_meV_per_formula_unit": {"r²SCAN+rVV10": 68.1, "r²SCAN": 64.8, "PBEsol": 64.0, "LDA": 67.3, "HSE06": 62.0}, "r²SCAN+rVV10": {"barrier_eV_per_cell": 3.27, "barrier_over_the_lowest_uniform_one": 0.47, "columns_at_the_top": {"under a fifth of the way": 9, "on their way": 2, "over four fifths of the way": 13}}, "top": {"r²SCAN+rVV10": {"a_A": 3.334, "c_A": 5.112, "c_over_a": 1.534, "mean_u": 0.5162, "least_and_most_buckling_of_a_column_A": [-0.64, 0.62], "volume_per_cation_site_A3": 24.6, "by_element": {"Ga": {"coordination": 3.8, "bond_A": 1.952, "bader_charge_e": 1.65}, "Li": {"coordination": 3.6, "bond_A": 2.063, "bader_charge_e": 0.88}, "Hf": {"coordination": 4.0, "bond_A": 2.052, "bader_charge_e": 2.34}, "N": {"coordination": 3.8, "bond_A": 1.987, "bader_charge_e": -1.73}}}, "gap_eV": {"r²SCAN+rVV10": 2.0, "HSE06": 2.77}}}, "changes": {"from": "GaN, stress-free", "the barrier to uniform reversal by the layered hexagonal structure, in meV per formula unit": {"r²SCAN+rVV10": -344.3, "r²SCAN": -340.4, "PBEsol": -336.0, "LDA": -352.6, "HSE06": -341.6, "methods_agree_on_the_sign": "yes"}, "the barrier on the lowest free path found, in meV per formula unit": {"r²SCAN+rVV10": -58.1, "r²SCAN": -55.2, "PBEsol": -54.5, "LDA": -59.3, "HSE06": -54.4, "methods_agree_on_the_sign": "yes"}, "the polarisation that reverses by the layered hexagonal structure, in μC/cm²": {"r²SCAN+rVV10": -23.5, "r²SCAN": -22.0, "PBEsol": -23.3, "LDA": -25.0, "methods_agree_on_the_sign": "yes"}}, "r²SCAN+rVV10_structure_at_the_top_by_the_layered_hexagonal_structure": {"cell_A": [[10.339, 0.0, 0.0], [0.0, 11.938, 0.0], [0.0, 0.0, 9.145]], "fractional_positions": {"Ga": "0.0029 0.0096 0.9960; 0.1632 0.2466 0.9544; 0.9964 0.0096 0.4526; 0.1590 0.2480 0.4881; 0.9944 0.1657 0.7225; 0.1604 0.4135 0.7148; 0.0107 0.6753 0.2521; 0.1616 0.9103 0.2449; 0.9892 0.5006 0.4749; 0.0016 0.6777 0.6919; 0.1510 0.9124 0.7010; 0.3300 0.1649 0.2294; 0.4981 0.4079 0.2296; 0.5023 0.2479 0.4830; 0.3349 0.5054 0.9706; 0.4999 0.7400 0.9875; 0.4999 0.9178 0.2238; 0.5058 0.9094 0.7226; 0.8387 0.2454 0.9826; 0.6657 0.1624 0.2350; 0.6719 0.0002 0.4746; 0.8367 0.2455 0.4646; 0.6755 0.1664 0.7150; 0.8293 0.4139 0.7183; 0.6611 0.5053 0.9890; 0.8393 0.9155 0.2358; 0.6702 0.5030 0.4596; 0.8281 0.7459 0.4568; 0.6733 0.6733 0.7222; 0.8432 0.9163 0.7105", "Li": "0.0025 0.1636 0.2239; 0.1721 0.7503 0.4783; 0.3288 0.1756 0.7190; 0.3320 0.6721 0.2266; 0.3336 0.6761 0.7139; 0.6641 0.6668 0.2250", "Hf": "0.1670 0.4061 0.2221; 0.9978 0.4985 0.9596; 0.1724 0.7497 0.9713; 0.3279 0.9998 0.9585; 0.5001 0.2495 0.9698; 0.3326 0.0082 0.4876; 0.5080 0.4209 0.7202; 0.3293 0.5046 0.4742; 0.5034 0.7491 0.4555; 0.6731 0.9975 0.9721; 0.8257 0.4121 0.2256; 0.8338 0.7488 0.9905", "N": "0.0000 0.9950 0.2252; 0.1723 0.2414 0.2233; 0.9956 0.1683 0.4889; 0.1485 0.4171 0.4649; 0.9970 0.0019 0.7253; 0.1537 0.2555 0.7209; 0.9992 0.1697 0.9583; 0.1736 0.4155 0.9764; 0.9956 0.5078 0.2138; 0.1611 0.7549 0.2079; 0.9874 0.6597 0.4725; 0.1576 0.9301 0.4723; 0.9952 0.5001 0.7241; 0.1544 0.7563 0.7339; 0.0001 0.6629 0.9704; 0.1590 0.9245 0.9748; 0.3344 0.0001 0.2249; 0.5008 0.2439 0.2205; 0.3340 0.1796 0.4724; 0.5120 0.4132 0.4822; 0.3333 0.9899 0.7219; 0.5159 0.2500 0.7333; 0.3269 0.1702 0.9747; 0.4979 0.4218 0.9681; 0.3392 0.4824 0.2352; 0.5049 0.7613 0.2278; 0.3377 0.6660 0.4729; 0.5090 0.9268 0.4762; 0.3253 0.4856 0.7119; 0.5148 0.7535 0.7230; 0.3406 0.6605 0.9734; 0.5009 0.9096 0.9724; 0.6683 0.9996 0.2205; 0.8236 0.2430 0.2252; 0.6672 0.1652 0.4744; 0.8304 0.4133 0.4671; 0.6734 0.0012 0.7276; 0.8302 0.2533 0.7235; 0.6749 0.1678 0.9765; 0.8236 0.4124 0.9796; 0.6534 0.4904 0.2225; 0.8423 0.7522 0.2221; 0.6740 0.6595 0.4787; 0.8319 0.9158 0.4700; 0.6793 0.5075 0.7270; 0.8376 0.7546 0.7262; 0.6645 0.6625 0.9687; 0.8448 0.9209 0.9768"}}, "run_times": ["one route's r²SCAN+rVV10 relaxations and elastic bands in our DFT code, with starts and steps from PET-MAD (96 atoms): 784 s on 8 vCPUs (AMD EPYC 9755).", "a search for paths with PET-MAD, and its r²SCAN+rVV10 saddles in our DFT code, 2 runs (96 atoms): 3,418 to 7,274 s each on 16 vCPUs (AMD EPYC 9755).", "r²SCAN+rVV10 single points in our DFT code, with a search for lower electronic states and Bader charges (96 atoms): 1,332 s on 8 vCPUs (AMD EPYC 9755).", "the phases, bands and saddle relaxed again in r²SCAN, in our DFT code, with steps from PET-MAD (96 atoms): 1,021 s on 8 vCPUs (AMD EPYC 9755).", "r²SCAN single points in our DFT code, with a search for lower electronic states (96 atoms): 495 s on 8 vCPUs (AMD EPYC 9755).", "the phases, bands and saddle relaxed again in PBEsol, in our DFT code, with steps from PET-MAD (96 atoms): 538 s on 8 vCPUs (AMD EPYC 9755).", "PBEsol single points in our DFT code, with a search for lower electronic states (96 atoms): 146 s on 8 vCPUs (AMD EPYC 9755).", "the phases, bands and saddle relaxed again in LDA, in our DFT code, with steps from PET-MAD (96 atoms): 539 s on 8 vCPUs (AMD EPYC 9755).", "LDA single points in our DFT code, with a search for lower electronic states (96 atoms): 156 s on 8 vCPUs (AMD EPYC 9755).", "HSE06 single points in our DFT code, with a search for lower electronic states (96 atoms): 72 s on one H100.", "r²SCAN+rVV10 single points in our DFT code, with a search for lower electronic states and Berry phases (96 atoms): 1,010 s on 8 vCPUs (AMD EPYC 9755).", "r²SCAN single points in our DFT code, with a search for lower electronic states and Berry phases (96 atoms): 705 s on 8 vCPUs (AMD EPYC 9755).", "PBEsol single points in our DFT code, with a search for lower electronic states and Berry phases (96 atoms): 222 s on 8 vCPUs (AMD EPYC 9755).", "LDA single points in our DFT code, with a search for lower electronic states and Berry phases (96 atoms): 162 s on 8 vCPUs (AMD EPYC 9755)."]}